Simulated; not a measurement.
{"formula": "La2Nb2O5Se2", "space_group": "I4/mmm", "property": "electric field gradients and quadrupole couplings", "method": {"name": "r²SCAN", "program": "dft", "known_error": "In our tests on 74 crystals, none a known magnet or with a U, 83 quadrupole couplings lay typically 10% from the measured ones, but small ones can be far off, and in four salts with nearly degenerate d orbitals Fe's Mössbauer splittings were mostly 1.6 to 3 times too large."}, "notes": ["The gradients are for atoms at rest. Vzz is the tensor's principal value of largest size. A coupling is the size of eQVzz/h, for the isotope's tabulated quadrupole moment Q (Stone, IAEA, INDC(NDS)-0833, 2021). A site's number counts its element's sites in the structure's order.", "The gradients are those of the magnetic state, whose order, uneven filling of the orbitals or slight distortion can give a site a gradient or an asymmetry that the structure's symmetry forbids. Where it makes a site's atoms differ, the largest is given. An NQR line leaves out the hyperfine field of that order, which would split it.", "The remaining notes are on the crystal's structure and ground state.", "Without a U, r²SCAN can turn an insulating oxide or halide with moments into a metal.", "r²SCAN can give a metal moments that are too large, or that the real one lacks, and can choose the wrong order."], "caution": "Some of these results are doubtful; see the notes after them.", "structure": {"cell": {"a": 4.095, "c": 23.597}, "sites": [["La", "4e", 0, 0, 0.3416], ["Nb", "4e", 0, 0, 0.0799], ["O", "2a", 0, 0, 0], ["O", "8g", 0, 0.5, 0.0922], ["Se", "4e", 0, 0, 0.2013]], "relaxed_in": "r²SCAN", "starting_structure": "a calculated one from the Alexandria database"}, "values": {"sites": {"La": {"Vzz_1e21_V_per_m2": 7.03, "asymmetry": 0.0, "isotope": "139La", "quadrupole_coupling_size_MHz": 35.0, "highest_NQR_line_MHz": 7.51}, "Nb": {"Vzz_1e21_V_per_m2": 3.66, "asymmetry": 0.0, "Vzz_axis": "along c (towards a neighbouring O)", "isotope": "93Nb", "quadrupole_coupling_size_MHz": 28.3, "highest_NQR_line_MHz": 4.72}, "O1": {"Vzz_1e21_V_per_m2": 0.76, "asymmetry": 0.0, "isotope": "17O", "quadrupole_coupling_size_MHz": 0.47, "highest_NQR_line_MHz": 0.141}, "O2": {"Vzz_1e21_V_per_m2": 1.65, "asymmetry": 0.82, "isotope": "17O", "quadrupole_coupling_size_MHz": 1.02, "highest_NQR_line_MHz": 0.279}, "Se": {"Vzz_1e21_V_per_m2": 5.35, "asymmetry": 0.0}}}, "ground_state": {"method": "r²SCAN", "program": "dft", "energy_above_hull_meV_per_atom": 94, "magnetic_order": "ferromagnetic", "kind_of_order_is_decided_in_this_method": false}, "notes_on_the_results": {"notes": ["At Nb, a coarser mesh of k-points changes the gradient by 19%.", "By Löwdin's projections, Nb's d orbitals hold 3.32 electrons, and dxy + dx²−y² − (dxz + dyz)/2 − dz² is −0.05, with z along the axis of Vzz. These counts move charge from anions to cations, so they compare only between sites with like neighbours, and to about 0.03 electron. A positive imbalance makes Vzz more positive, but uneven p orbitals, which aren't counted, often outweigh it.", "At La, O1, O2 and Se, a coarser mesh of k-points may change the gradient by up to a quarter, or by 0.04 × 10²¹ V/m² where it is small.", "Where the asymmetry is near 1, Vzz's sign and axis say little.", "The remaining notes are on the crystal's structure and ground state.", "The magnetic order is undecided, since the lowest states are too close to rank with confidence."]}, "run_times": {"this_property": ["r²SCAN single point with electric field gradients, 2 runs (11 atoms, spin-polarised): 12 s (576 k-points) and 39 s (1,024 k-points) on 16 vCPUs (AMD EPYC).", "r²SCAN single point (11 atoms, 576 k-points, spin-polarised): 23 s on 16 vCPUs (AMD EPYC).", "Together these used 20 vCPU-minutes."]}}